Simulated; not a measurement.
{"formula": "RhPt6Sn", "space_group": "P4/mmm", "property": "orbital make-up of the electronic states", "method": {"name": "r²SCAN, with Löwdin's projections of the states", "program": "our DFT code", "known_error": "In our tests on 61 crystals, our DFT code and VASP agreed within 0.05 eV on a centre and 1 point on a share nine times in ten, but another choice of orbitals often changes a share by 10 to 60% of itself, and typically moves a centre by 0.1 eV, or by 0.3 for an early metal's d and 0.7 for a metal's p."}, "notes": ["Our DFT code projects the states on free atoms' orbitals, made orthogonal by Löwdin's method, and our own script averages over energy, so counts and shares are approximate.", "A shell's centre is the mean energy of the middle 80% of its filled states, over all its element's atoms, and its marks are the means around their 10% and 90% points. Its count includes its share of the bonds, so a formally empty shell has one too.", "Energies are from the Fermi level, and states are counted down to −12 eV, or −17 for Sn 5s and Sn 5p. A shell may have gaps between its marks, so its centre is a mean and needn't be a level. Weight in a distant band can pull a mark far out, and the centre too.", "Densities of states are of both spins, and are converged to about 5%, except beside narrow peaks and in dips. Those at the Fermi level are averaged over about 0.1 eV, so beside a steep edge they take in its tail.", "The rest of the states lies in shells that aren't named, such as most elements' outer s, or in no orbital, as between the atoms. Most metals' empty p shells aren't projected on, so their neighbours' counts and shares take in part of that weight.", "These states are calculated without spin–orbit coupling, which would split Pt 5d and Sn 5p.", "The remaining notes are on the crystal's structure and ground state.", "The magnetic orders were compared without spin–orbit coupling, which is strong on Rh, and can change which is lowest.", "r²SCAN can give a metal moments that are too large, or that the real one lacks, and can choose the wrong order."], "values": {"filled_shells": {"Rh 4d": {"electrons_per_atom": 8.1, "centre_eV": -2.73, "lower_mark_eV": -5.7, "upper_mark_eV": -0.5}, "Pt 5d": {"electrons_per_atom": 9.0, "centre_eV": -3.47, "lower_mark_eV": -6.0, "upper_mark_eV": -0.9}, "Sn 5s": {"electrons_per_atom": 1.4, "centre_eV": -8.77, "lower_mark_eV": -10.9, "upper_mark_eV": -2.3}, "Sn 5p": {"electrons_per_atom": 2.6, "centre_eV": -5.3, "lower_mark_eV": -7.8, "upper_mark_eV": -1.7}}, "states_at_the_fermi_level_per_eV_per_atom": 0.97, "mean_states_per_eV_per_atom_in_ranges_from_the_fermi_level": {"−1.5 to 0 eV": 1.02, "−0.3 to 0 eV": 1.1, "0 to 0.3 eV": 0.92, "0 to 1.5 eV": 0.5}, "shares_at_the_fermi_level_percent": {"Pt 5d": 72, "Rh 4d": 20, "Sn 5p": 2, "Sn 5s": 1, "the rest": 6}, "states_at_the_fermi_level_per_eV_per_atom_of_its_element": {"Rh 4d": 1.56, "Pt 5d": 0.93, "Sn 5s": 0.068, "Sn 5p": 0.13}}, "structure": {"cell": {"a": 3.974, "c": 7.939}, "sites": [["Rh", "1a", 0, 0, 0], ["Pt", "1c", 0.5, 0.5, 0], ["Pt", "1d", 0.5, 0.5, 0.5], ["Pt", "4i", 0, 0.5, 0.2436], ["Sn", "1b", 0, 0, 0.5]], "relaxed_in": "r²SCAN", "starting_structure": "a calculated one from the Alexandria database"}, "ground_state": {"method": "r²SCAN", "program": "our DFT code", "energy_above_hull_meV_per_atom": 51, "magnetic_order": "antiferromagnetic"}, "notes_on_the_results": {"notes": ["Within 1.5 eV of the Fermi level the density of states, per eV and atom and averaged over about 0.1 eV, is highest (1.13) at −0.70 eV. Within 1.5 eV of the Fermi level it is lowest (0.21) at +1.15 eV."]}, "run_times": {"this_property": ["Our DFT code, r²SCAN single point with density of states (16 atoms, 243 k-points, 1,445-point k-mesh for the density of states, spin-polarised): 45 s on 16 vCPUs (AMD EPYC)."]}}